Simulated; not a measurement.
{"property": "migration barrier of a dopant or an impurity", "host": "Ge", "host_structure": "diamond-cubic", "guest": "H", "defect": "interstitial H", "charge": -1, "unpaired_electrons": 0, "choice_of_charge": "A rough first look in r²SCAN tried the charges +1 and −1. This one was taken as the lowest of those over part of the gap. It needn't be the stable one at a given Fermi level.", "definition": "The highest point of the lowest path that was found on which the guest can travel without end in at least one direction, counted from the defect's lowest form (a form is a relaxed local minimum), at a fixed charge and spin. As for diffusion in equilibrium, the path needn't pass through that form, though a guest that starts there has to get out of it first. The guest may take a host atom's site while that atom stays beside it (within 3.3 Å for the lowest form, unless the path has a lower one, and about 4.7 Å on the way, or 0.3 Å more in the larger cell). It leaves out the energy to form the defect, and any trapping at others.", "method": "Plane-wave PAW DFT in our DFT code, on the host's r²SCAN lattice, with the supercell fixed and all atoms free. Forms were relaxed from many starts and joined by climbing-image elastic bands, in r²SCAN at 420 eV, in 64 sites with 2×2×2 k-points. The search then went on from its low forms and hops in 216 sites with one mean-value k-point. In all it took 69 relaxations and 47 bands in r²SCAN. r²SCAN's barrier is from single points on the deciding structures, at 520 eV with 2×2×2 k-points. HSE06's adds to each of those the change from r²SCAN to HSE06 in the 64-site cell, where both relaxed the forms and the bands. HSE06 had no search of its own. The barrier has no spin polarisation. Single points at 420 eV, with the searches' k-points, then tested the lowest form and the highest saddle against r²SCAN's triplet and, if that lay under 2.5 eV above, against a start with opposite spins. Warnings about magnetism can come from those. A charged cell has a uniform background, and no correction, which would nearly cancel in a barrier. There is no zero-point, thermal, spin–orbit or added dispersion term.", "known_errors": "Against measured barriers of interstitials, r²SCAN missed 13 in covalent semiconductors, mostly silicon, by 0.11 eV on average (at worst 0.75 too low); 5 of H, Li and He in TiO₂, SnO₂ and In₂O₃ by 0.42 eV on average (at worst 1.15 too low); and 10 loosely measured ones, most in nitrides, by 0.43 eV on average (at worst 1.15 too low). HSE06 did about as well. None was of a halogen or in HfO₂, ZrO₂ or Al₂O₃, and a measured barrier can include trapping or be along a harder direction. The search can miss a lower form or path. A second one, with other random starts and twice the effort, moved 3 of 97 barriers by over 0.1 eV. VASP, on the same structures, came within 0.02 eV of 18 r²SCAN barriers of closed-shell defects in hosts with a gap, on average, and 0.11 at worst.", "migration_barrier_eV": {"r2SCAN": 0.6, "HSE06": 0.64}, "r2SCAN_barrier_is_for_travel": "in all three dimensions", "directions": {"about": "These are r²SCAN's as relaxed, and those by extent count from form A. Directions and planes are in the conventional cell, and stand for their equivalents, which together may span more dimensions than one path does. All but the lowest had a lighter search, and so are upper bounds.", "r2SCAN_barriers_by_extent_of_travel_eV": {"in all three dimensions": 0.6}}, "path": {"about": "Structures and energies here are r²SCAN's as relaxed, before the final single points, and energies count from form A. A letter stands for all of a form's copies by symmetry, and a hop may be taken either way. Up to five of the lowest forms are listed, with those on the path. Other atoms than those named may lie well off their sites.", "forms": {"A": {"r2SCAN_energy_eV": 0.0, "is": "H between the sites. Nearest to the guest are 1 Ge at 1.66 Å."}, "B": {"r2SCAN_energy_eV": 0.3, "is": "H between the sites. Nearest to the guest are 2 Ge at 1.66 Å."}}, "hops": [{"hop": 1, "between": ["A", "A"], "largest_moves": "H by 2.3 Å", "r2SCAN_energies_along_it_eV": [-0.04, 0.06, 0.38, 0.6, 0.36, 0.06, -0.03], "is_the_highest": true}], "a_sequence_of_hops_that_repeats": [1], "at_the_highest_saddle": "Nearest to the guest are 6 Ge at 2.29 to 2.37 Å."}, "r2SCAN_as_relaxed_by_sites_in_the_supercell_eV": {"64": 0.58, "216": 0.6, "64, for the larger cell's form and saddle": 0.58}, "structures": {"about": "The cells are the host's r²SCAN ones. The atoms are those within 4.5 Å of the guest, in Å from it, as r²SCAN relaxed them. The saddle needn't lie beside the lowest form.", "space_group": "Fd-3m (227)", "conventional_cell_ang": [[5.675, 0.0, 0.0], [0.0, 5.675, 0.0], [0.0, 0.0, 5.675]], "supercell_ang": [[0.0, -17.025, 0.0], [-17.025, 0.0, 0.0], [0.0, 0.0, -17.025]], "lowest_form": ["H 0.00 0.00 0.00", "Ge 0.95 -0.95 -0.97", "Ge -1.58 -1.29 1.56", "Ge 1.29 1.58 1.56", "Ge -1.58 1.58 -1.32", "Ge -0.19 -2.77 0.17", "Ge 2.77 0.20 0.17", "Ge -0.19 0.20 -2.79", "Ge -0.15 0.15 2.95", "Ge -2.98 0.15 0.12", "Ge -0.15 2.98 0.12", "Ge 2.53 -2.53 -2.57"], "highest_saddle": ["H 0.00 0.00 0.00", "Ge 0.69 -0.69 2.06", "Ge -0.69 0.69 -2.07", "Ge -0.73 -2.14 0.71", "Ge 2.14 0.73 0.71", "Ge 0.73 2.14 -0.71", "Ge -2.14 -0.73 -0.71", "Ge -0.71 0.71 3.52", "Ge 0.71 -0.71 -3.52", "Ge -2.13 2.13 2.11", "Ge 2.13 -2.13 -2.12", "Ge 0.70 -3.54 -0.71", "Ge 3.54 -0.70 -0.71", "Ge -0.70 3.54 0.71", "Ge -3.54 0.70 0.71"]}, "warnings_in_any_run_including_those_set_aside": {"cutoff_below_recommended": "The cutoff of 420 eV is below the recommended 500 eV.", "neb_end_point": "The last end point has a residual force of 0.185 eV/Å, so the barrier from this end point is underestimated.", "lost_moment": "An atom or the cell lost its initial magnetic moment."}, "run_times": ["a first look at one charge, with several r²SCAN relaxations side by side, in our DFT code (65 atoms): 446 s on 16 vCPUs (AMD EPYC).", "a stretch of the search, which is many r²SCAN relaxations and elastic bands, in our DFT code, 4 runs (65 atoms): 578 to 6,543 s each on 16 vCPUs (AMD EPYC).", "r²SCAN single point, in our DFT code, 2 runs (65 atoms): 69 to 81 s each on 16 vCPUs (AMD EPYC).", "a stretch of the search, which is many r²SCAN relaxations and elastic bands, in our DFT code (217 atoms): 4,014 s on 32 vCPUs (AMD EPYC).", "r²SCAN single point, at the higher cutoff and on the finer mesh, in our DFT code, 2 runs (217 atoms): 447 to 524 s each on 16 vCPUs (AMD EPYC).", "relaxations in r²SCAN and then in HSE06, in our DFT code (65 atoms): 445 s on 16 vCPUs (AMD EPYC).", "elastic bands in r²SCAN and then in HSE06, with their ends' relaxations, in our DFT code (65 atoms): 1,415 s on 16 vCPUs (AMD EPYC).", "HSE06 single point, in our DFT code (65 atoms): 271 s on 16 vCPUs (AMD EPYC).", "r²SCAN single points that test a closed shell against spin-polarised states, in our DFT code (217 atoms): 754 s on 32 vCPUs (AMD EPYC).", "r²SCAN and HSE06 single points that test a closed shell against spin-polarised states, in our DFT code, 2 runs (65 atoms): 1,879 to 1,904 s each on 16 vCPUs (AMD EPYC)."]}